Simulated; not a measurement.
{"kind": "a ferroelectric domain wall's energy and its barrier to moving", "material": "LiTaO₃", "phase": "the lithium niobate structure (R3c, on hexagonal axes), whose non-polar parent is R-3c", "condition": "a bulk crystal strained across its polar axis, by −3% in both directions, with c relaxed, as in a film", "wall": "180° wall on (10-10), the X wall", "method": "Plane-wave PAW DFT at 0 K, with no applied field and no zero-point energy, in our DFT code, whose builds are named with the runs below. The main method is r²SCAN+rVV10, on whose forces the structures were relaxed. The periodic cell has 170 sites and two walls, and is 24 Å long. Its first two vectors are the single domain's, and its third was free, under that domain's own stress, so that the energies are enthalpies. The two domains were joined at a plane and relaxed, from 2 starts. The learned potential PET-MAD then relaxed 15 shaken or shifted copies of one wall, and DFT tried 2 of the other forms that it found. The step is a climbing elastic band of 15 images, on which one wall moves by 1.43 Å to its next like place, everywhere at once. PET-MAD relaxed 2 starting paths, and DFT 1 of them, with steps that the potential proposed. Since the path can have several humps, each method's barrier is its highest single point among the images that lie over 60% of the way up its band, or up the main method's, less any that ties with the top. LDA and HSE06 may have a lower path of their own, or a higher point between two images. All that was done again in r²SCAN and PBEsol, each from its own relaxed crystal. The values in LDA and HSE06 are single points on the main method's structures, stretched to each one's own lattice, which tend to agree better than separate relaxations would. Our DFT code's energies are on a 2×4×1 k-mesh through Γ, where the relaxations had it shifted, at a cutoff of 540 eV (510 in HSE06). Its search for lower electronic states was on for each of those points, which were closed shells, without spin. A real wall moves far more easily, by small nuclei and with the help of heat.", "numerical_checks": "In a few early wurtzites and PbTiO₃, VASP's wall energies and barriers on the same structures lay within 3% of these. In 19 walls a search three times as wide changed no energy by over 0.1%, and lowered no barrier by over 3.4 mJ/m² (7%). In short cells of 17 wurtzites and PbTiO₃ the RPA's wall energies lay 3 to 14% over r²SCAN's, and its barriers within 9%. In AgI, CuI and CuBr its energies were 25 to 290% higher, and its barriers up to 41%. In nine fluorites its energies lay within 3%, but for the Pbca wall's, which were about 10 mJ/m² (35 to 71%) lower, and its barriers were up to 54% higher. In longer cells GaN's values moved by under 1%, and the energy and barrier of PbTiO₃'s 90° wall by 1.5 and 11%.", "series": ["The 180° wall on (10-10), the X wall, in bulk LiTaO₃ that is strained across its polar axis, changing the biaxial strain"], "lab_check": "No measured barrier or binding energy was found, nor any directly measured wall energy, so those are unchecked. The main method met all three marks on walls' structure, which were set beforehand. Across LiNbO₃'s Y wall Nb's shift changes by 55.5 pm, against an imaged 55 (1% more), and goes from −90% to +90% in 4.8 Å, against 2.6 to 5.2 (arXiv:1807.06525). The Y wall is 11% lower than the X wall, and is the one that real domains favour (as quoted in arXiv:1611.02059).", "doubts": ["Some of these results are doubtful; see the notes after them."], "wall_energy_mJ_per_m2": {"r²SCAN+rVV10": 119.8, "r²SCAN": 115.7, "PBEsol": 100.7, "LDA": 99.5, "HSE06": 105.5}, "barrier_to_one_step_mJ_per_m2": {"r²SCAN+rVV10": 32.0, "r²SCAN": 27.8, "PBEsol": 26.0, "LDA": 31.9, "HSE06": 22.6}, "agreement": "The methods agree on the sign of the wall's energy, and span 17% of the largest value. The methods agree on the sign of the barrier, and span 29% of the largest value.", "frame": "The wall lies in the xy plane, with the domain A above it and B below, and a step moves it upwards, so that B grows. From the non-polar parent, A's cations are shifted against its anions towards +x, and B's towards −x, and at a 90° wall both towards +z as well. A row is a line of atoms along x.", "in_r²SCAN+rVV10": {"single_domain": {"lattice_Å": {"a": 4.963, "c": 14.031}, "tensile_stress_GPa": {"a": -8.4, "c": 0.0}, "change_of_polarisation_as_the_wall_passes_by_Berry_phases_µC_per_cm2": 138.2}, "expansion_across_the_wall_pm": 2, "offset_of_A's_Ta_lattice_from_B's_along_x_and_y_pm": [17, 0], "width_2ξ_of_a_tanh_profile_Å": 1.8, "largest_polar_shift_along_y_in_the_wall_Å": 0.0, "rows_across_the_wall": {"columns": "element, height above the wall (Å), shift along x (Å) from the middle of its 6 oxygens, or for Li of the triangle that it passes through", "rows": ["Ta -5.0 -0.204", "Li -5.0 -0.742", "Ta -3.6 -0.184", "Li -3.6 -0.741", "Ta -2.1 -0.157", "Li -2.1 -0.686", "Ta -0.7 -0.101", "Li -0.7 -0.672", "Ta 0.7 0.102", "Li 0.7 0.673", "Ta 2.2 0.157", "Li 2.2 0.684", "Ta 3.6 0.184", "Li 3.6 0.743", "Ta 5.0 0.206", "Li 5.0 0.738"]}, "bonds_and_charges": {"about": "An ion's neighbours are the counter-ions within 1.27 times the mean of its three shortest bonds.", "in_a_domain": {"Li": {"ions_by_number_of_neighbours": {"6": 2}, "shortest_mean_longest_bond_Å": [1.947, 2.08, 2.213], "least_and_most_Bader_charge": [0.9, 0.9]}, "Ta": {"ions_by_number_of_neighbours": {"6": 2}, "shortest_mean_longest_bond_Å": [1.899, 1.982, 2.065], "least_and_most_Bader_charge": [3.04, 3.04]}, "O": {"least_and_most_Bader_charge": [-1.31, -1.31]}}, "within_2.9_Å_of_the_wall": {"O": {"least_and_most_Bader_charge": [-1.36, -1.27]}, "Li": {"ions_by_number_of_neighbours": {"6": 8}, "shortest_mean_longest_bond_Å": [1.917, 2.094, 2.352], "least_and_most_Bader_charge": [0.9, 0.9]}, "Ta": {"ions_by_number_of_neighbours": {"6": 8}, "shortest_mean_longest_bond_Å": [1.909, 1.975, 2.062], "least_and_most_Bader_charge": [3.05, 3.07]}}, "the_same_at_the_top_of_the_step": {"O": {"least_and_most_Bader_charge": [-1.36, -1.27]}, "Li": {"ions_by_number_of_neighbours": {"3": 1, "6": 7}, "shortest_mean_longest_bond_Å": [1.836, 2.078, 2.394], "least_and_most_Bader_charge": [0.9, 0.9]}, "Ta": {"ions_by_number_of_neighbours": {"6": 8}, "shortest_mean_longest_bond_Å": [1.903, 1.974, 2.08], "least_and_most_Bader_charge": [3.05, 3.07]}}}, "step": {"wall's_area_in_the_cell_Å2": 69.6, "images'_energies_meV": [0, 19, 59, 102, 132, 139, 126, 103, 90, 105, 128, 139, 130, 100, 57, 18, 0], "share_of_the_step's_dipole_by_formal_charges": [0.0, 0.05, 0.11, 0.17, 0.23, 0.29, 0.37, 0.43, 0.51, 0.58, 0.64, 0.71, 0.77, 0.83, 0.89, 0.94, 1.0], "furthest_move": "Li, by 1.33 Å", "field_that_would_tilt_every_image_below_the_start_to_first_order_MV_per_cm": 6.9}}, "in_r²SCAN": {"lattice_Å": {"a": 4.983, "c": 14.062}, "tensile_stress_GPa": {"a": -8.2, "c": 0.0}, "change_of_polarisation_as_the_wall_passes_by_Berry_phases_µC_per_cm2": 137.3, "width_2ξ_Å": 1.8}, "in_PBEsol": {"lattice_Å": {"a": 4.984, "c": 14.038}, "tensile_stress_GPa": {"a": -7.7, "c": 0.0}, "change_of_polarisation_as_the_wall_passes_by_Berry_phases_µC_per_cm2": 134.0, "width_2ξ_Å": 1.8}, "band_edges": {"about": "On the k-mesh, with the potentials lined up in the middles of the domains.", "r²SCAN+rVV10": {"gap_of_a_single_domain_eV": 4.449, "gap_of_the_cell_with_walls_eV": 4.01, "shifts_of_its_valence_and_conduction_edges_eV": [0.06, -0.38]}, "HSE06": {"gap_of_a_single_domain_eV": 5.509, "gap_of_the_cell_with_walls_eV": 5.073, "shifts_of_its_valence_and_conduction_edges_eV": [0.06, -0.38]}}, "structure_in_r²SCAN+rVV10": {"about": "The atoms within 5.5 Å of the plane where the domains were joined, in Å.", "cell": [[14.031, 0.0, 0.0], [0.0, 4.963, 0.0], [4.678, 2.482, 24.387]], "atoms": ["O 12.842 0.801 -5.170", "O 5.827 4.069 -5.169", "Li 2.746 2.440 -5.009", "Li 9.762 2.429 -5.010", "Ta -0.227 2.433 -5.015", "Ta 6.789 2.436 -5.015", "O 3.490 0.642 -4.964", "O 10.506 4.227 -4.964", "O 8.162 0.899 -4.922", "O 1.146 3.971 -4.923", "O 8.166 3.284 -3.743", "O 1.151 1.585 -3.743", "Li 12.088 -0.047 -3.583", "Li 5.072 -0.046 -3.584", "Ta 9.147 -0.048 -3.601", "Ta 2.131 -0.046 -3.602", "O 12.827 3.112 -3.533", "O 5.812 1.757 -3.533", "O 3.489 3.390 -3.477", "O 10.504 1.480 -3.477", "O 3.472 0.824 -2.301", "O 10.488 4.046 -2.301", "Li 7.445 2.438 -2.152", "Li 0.430 2.432 -2.152", "Ta 4.472 2.441 -2.123", "Ta 11.488 2.428 -2.123", "O 8.156 0.621 -2.105", "O 1.140 4.248 -2.105", "O 12.817 0.888 -2.068", "O 5.802 3.982 -2.068", "O 12.825 3.282 -0.873", "O 5.809 1.587 -0.873", "Li 2.709 -0.030 -0.758", "Li 9.724 -0.063 -0.757", "Ta -0.188 -0.040 -0.736", "Ta 6.828 -0.053 -0.736", "O 3.389 3.136 -0.697", "O 10.405 1.733 -0.697", "O 8.072 3.372 -0.570", "O 1.056 1.497 -0.570", "O 8.034 0.891 0.571", "O 1.019 3.979 0.571", "Li 13.399 2.452 0.759", "Li 6.383 2.417 0.760", "Ta 9.279 2.428 0.737", "Ta 2.263 2.441 0.738", "O 12.718 0.655 0.698", "O 5.702 4.214 0.698", "O 3.282 0.800 0.873", "O 10.297 4.069 0.873", "O 3.289 3.369 2.070", "O 10.305 1.501 2.070", "Li 8.659 4.919 2.152", "Li 1.644 4.914 2.152", "Ta 4.619 4.911 2.123", "Ta 11.635 4.922 2.123", "O 7.951 3.103 2.107", "O 0.935 1.767 2.107", "O 12.634 3.306 2.303", "O 5.619 1.564 2.303", "O 12.617 0.909 3.477", "O 5.601 3.961 3.477", "Li 4.021 2.435 3.588", "Li 11.037 2.434 3.588", "Ta 13.976 2.435 3.605", "Ta 6.960 2.435 3.605", "O 3.280 0.632 3.532", "O 10.295 4.238 3.532", "O 7.940 0.803 3.742", "O 0.924 4.066 3.742", "O 7.943 3.383 4.924", "O 0.928 1.487 4.924", "Li 13.354 4.921 5.007", "Li 6.339 4.912 5.007", "Ta 9.320 4.920 5.012", "Ta 2.305 4.913 5.012", "O 12.617 3.122 4.970", "O 5.601 1.748 4.970", "O 3.265 3.283 5.174", "O 10.281 1.587 5.174"]}, "notes_on_the_results": {"doubts": ["In r²SCAN+rVV10: The cell's two walls aren't alike, so the energy rests on their mean, while the step is one's."]}, "run_times": ["r²SCAN+rVV10 relaxation of the unit cell in our DFT code, with starts or steps proposed by the learned potential PET-MAD, and its Berry phases, 2 runs (10 atoms): 64 to 75 s each on 8 vCPUs (AMD EPYC).", "r²SCAN+rVV10 relaxations and elastic bands of a clean wall in our DFT code, with starts or steps proposed by the learned potential PET-MAD (170 atoms): 1,712 s on 16 vCPUs (AMD EPYC).", "r²SCAN+rVV10 elastic band in our DFT code, repeated with more images, with starts or steps proposed by the learned potential PET-MAD (170 atoms): 5,309 s on 16 vCPUs (Intel Xeon).", "r²SCAN+rVV10 single points in our DFT code, with a search for lower electronic states (170 atoms): 1,876 s on 16 vCPUs (AMD EPYC).", "LDA relaxation of the unit cell in our DFT code, with starts or steps proposed by the learned potential PET-MAD, and its Berry phases, 2 runs (10 atoms): 49 to 52 s each on 8 vCPUs (AMD EPYC).", "LDA single points in our DFT code, with a search for lower electronic states (170 atoms): 887 s on 16 vCPUs (Intel Xeon).", "HSE06 relaxation of the unit cell in our DFT code, with starts or steps proposed by the learned potential PET-MAD, 2 runs (10 atoms): 95 to 100 s each on 8 vCPUs (AMD EPYC).", "HSE06 single points in our DFT code, with a search for lower electronic states (170 atoms): 373 s on one H100.", "r²SCAN relaxation of the unit cell in our DFT code, with starts or steps proposed by the learned potential PET-MAD, and its Berry phases, 2 runs (10 atoms): 72 to 80 s each on 8 vCPUs (AMD EPYC).", "r²SCAN relaxations and elastic bands of a clean wall in our DFT code, with starts or steps proposed by the learned potential PET-MAD (170 atoms): 1,859 s on 16 vCPUs (AMD EPYC).", "r²SCAN elastic band in our DFT code, repeated with more images, with starts or steps proposed by the learned potential PET-MAD (170 atoms): 3,123 s on 16 vCPUs (AMD EPYC).", "r²SCAN single points in our DFT code, with a search for lower electronic states (170 atoms): 1,808 s on 16 vCPUs (AMD EPYC).", "PBEsol relaxation of the unit cell in our DFT code, with starts or steps proposed by the learned potential PET-MAD, and its Berry phases, 2 runs (10 atoms): 49 to 60 s each on 8 vCPUs (AMD EPYC).", "PBEsol relaxations and elastic bands of a clean wall in our DFT code, with starts or steps proposed by the learned potential PET-MAD (170 atoms): 1,372 s on 16 vCPUs (AMD EPYC).", "PBEsol elastic band in our DFT code, repeated with more images, with starts or steps proposed by the learned potential PET-MAD (170 atoms): 1,801 s on 16 vCPUs (AMD EPYC).", "PBEsol single points in our DFT code, with a search for lower electronic states (170 atoms): 1,083 s on 16 vCPUs (Intel Xeon)."]}